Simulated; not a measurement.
{"material": "CuAu(101) on CaF₂(110) (fluorite structure)", "family": "metal films on oxides and halides", "design": {"metal": "CuAu(101)", "substrate": "CaF2(110)"}, "interface": "CuAu(101) on CaF₂(110) (fluorite structure)", "metal_structure": "L1₀", "model": "A clean film on a clean face, at 0 K. It is strained to a common cell with at least six of its atoms to a layer, and never to a smaller one or a multiple of that, even where the two lattices match, so it usually meets the face at many different sites. The work of adhesion is the work to part them, or twice the metal's surface energy if that is less. The contact angle follows from it by the Young–Dupré equation.", "method": "r²SCAN+rVV10 with PAW at 450 eV, in the DFT code. The learned potential PET-MAD searched for the face's reconstruction and the film's placing, and DFT relaxed the lowest that it found, with the ceramic's lower half held and the film's outer layers rigid. There is no dipole correction. Each material's crystal and surface energy, and an insulator's band edges, were calculated once beforehand, and aren't among this design's timed runs.", "check_against_measurements": {"summary": "The work of adhesion was compared with published wetting, mostly read at second hand (Harding 1970, Ogino 1973, Li 1992, Gladkikh 2015, and others). Nearly all is of liquid drops, whose works were divided by 0.78, the median ratio of the liquids' measured tensions to the calculated surface energies. On 46 pairs, changes were 0.73 J/m² off, against 0.84 for predicting none, but changes of substrate alone were no better than predicting none, and Fe, Co and Ni on silica came out about 1 J/m² too low. So the least change is supported only for a change of metal. A single contact angle, fitted to all pairs, does better, at 0.60. Pairs that reacted in the laboratory were left out, though some are allowed here, such as Ti on MgO. The angle was not scored, and the height and the barrier are unchecked. Three pairs that were found later, on Y₂O₃ and BaTiO₃, were missed by 0.4 to 0.6 J/m², and leave those figures nearly as they are. Only 16 of the listed crystals were compared, so the rest are unchecked, as are films of Sb, Bi and compounds.", "properties": {"work of adhesion": {"bar": "missed, with an error in a change of 0.73 J/m² where at most 0.45 was allowed, and 73% of signs right where 80% were needed", "least_change_taken_as_resolved": "0.8 J/m²"}}, "failed": {"a work of adhesion's change between two substrates": "an error in a change of 0.68 J/m², against a bar of 0.45 and 0.60 for predicting no change"}}, "warnings": ["The film is perfectly ordered, and none of its elements is let gather at a face. Its contact angle is only formal."], "work_of_adhesion_J_per_m2": 0.48, "work_to_part_J_per_m2": 0.48, "work_to_part_before_sides_relax_J_per_m2": 0.61, "work_to_part_by_PET_MAD_J_per_m2": 0.3, "given_back_as_sides_relax_J_per_m2": {"film": 0.04, "ceramic": 0.09}, "contact_angle_degrees": 131, "metal_surface_energy_J_per_m2": 1.41, "ceramic_surface_energy_mean_of_both_faces_J_per_m2": 0.86, "first_layer_above_highest_ceramic_atom_angstrom": 2.27, "first_layer_to_nearest_ceramic_atom": {"Au–F": {"least_angstrom": 2.92, "mean_angstrom": 3.22, "film_atoms": 8, "film_atoms_near_the_least": 3, "near_means_within_angstrom": 0.35}, "Au–Ca": {"least_angstrom": 3.12, "mean_angstrom": 3.53, "film_atoms": 8, "film_atoms_near_the_least": 4, "near_means_within_angstrom": 0.35}, "Cu–F": {"least_angstrom": 2.14, "mean_angstrom": 2.98, "film_atoms": 8, "film_atoms_near_the_least": 2, "near_means_within_angstrom": 0.35}, "Cu–Ca": {"least_angstrom": 3.18, "mean_angstrom": 3.49, "film_atoms": 8, "film_atoms_near_the_least": 4, "near_means_within_angstrom": 0.35}}, "in_the_top_angstrom_of_a_cell_of_the_bare_face": "2 F and 1 Ca", "area_angstrom2": 103.7, "film_principal_strains": [0.0214, -0.0166], "angle_as_laid_between_film_shortest_in_plane_bond_and_face_shortest_repeat_degrees": 14.4, "k_mesh": [3, 3, 1], "electron_barrier_with_HSE06_edges_eV": 4.61, "ceramic_HSE06_gap_on_its_mesh_eV": 9.53, "barrier_range_over_the_middle_atoms_eV": 0.69, "barrier_definition": "The bulk's HSE06 conduction edge, lined up on the electrostatic potential at the slab's middle atoms, less the slab's r²SCAN+rVV10 Fermi level. The range is the span of those atoms' line-ups. That span is between single sites of a thin, relaxed slab, and isn't the mean's error. In 173 test designs the innermost atoms alone moved the mean by at most about 0.25 eV.", "bulk_HSE06_and_r2SCAN_edges_seconds_on_16_CPUs": 4, "crystals": ["CuAu is indexed in P4/mmm, with a = 2.845 Å, c = 3.533 Å, as DFT relaxed it. It started from the Crystallography Open Database's entry 9004223, which PET-MAD relaxed first."], "structure_relaxed_by_PET_MAD": {"cell_angstrom": [[-7.66, 5.416, 0.0], [-3.83, -10.832, 0.0], [0.0, 0.0, 28.24]], "elements": ["F", "F", "F", "F", "F", "F", "F", "F", "F", "F", "Ca", "Ca", "Ca", "Ca", "Ca", "F", "F", "F", "F", "F", "F", "F", "F", "F", "F", "Ca", "Ca", "Ca", "Ca", "Ca", "F", "F", "F", "F", "F", "F", "F", "F", "F", "F", "Ca", "Ca", "Ca", "Ca", "Ca", "F", "F", "F", "F", "F", "F", "F", "F", "F", "F", "Ca", "Ca", "Ca", "Ca", "Ca", "F", "F", "F", "F", "F", "F", "F", "F", "F", "F", "Ca", "Ca", "Ca", "Ca", "Ca", "Cu", "Cu", "Cu", "Cu", "Cu", "Cu", "Cu", "Cu", "Au", "Au", "Au", "Au", "Au", "Au", "Au", "Au", "Cu", "Cu", "Cu", "Cu", "Cu", "Cu", "Cu", "Cu", "Au", "Au", "Au", "Au", "Au", "Au", "Au", "Au", "Cu", "Cu", "Cu", "Cu", "Cu", "Cu", "Cu", "Cu", "Au", "Au", "Au", "Au", "Au", "Au", "Au", "Au", "Cu", "Cu", "Cu", "Cu", "Cu", "Cu", "Cu", "Cu", "Au", "Au", "Au", "Au", "Au", "Au", "Au", "Au"], "positions_angstrom": [[-5.745, -1.289, 5.501], [-9.575, -6.705, 5.501], [-1.915, -1.289, 5.501], [-5.745, -6.705, 5.501], [-9.575, -1.289, 5.501], [-5.745, -4.122, 5.5], [-5.745, 1.294, 5.5], [-1.915, -4.122, 5.5], [-1.915, 1.294, 5.5], [-9.575, -4.122, 5.5], [-7.66, -5.414, 5.657], [-7.66, 0.002, 5.657], [-3.83, -5.414, 5.657], [-3.83, 0.002, 5.657], [-3.83, -10.83, 5.657], [-7.66, -4.054, 7.443], [-7.66, 1.362, 7.443], [-3.83, -4.054, 7.443], [-3.83, 1.362, 7.443], [-3.83, -9.47, 7.443], [-7.66, -1.358, 7.443], [-7.66, 4.058, 7.443], [-3.83, -1.358, 7.443], [-7.66, -6.774, 7.443], [-3.83, -6.774, 7.443], [-5.745, -2.706, 7.361], [-5.745, 2.71, 7.361], [-1.915, -2.706, 7.361], [-5.745, -8.123, 7.361], [-9.574, -2.706, 7.361], [-5.745, -1.354, 9.341], [-5.745, 4.062, 9.341], [-1.915, -1.354, 9.341], [-5.745, -6.77, 9.341], [-9.574, -1.354, 9.341], [-5.745, -4.062, 9.341], [-5.745, 1.354, 9.341], [-1.915, -4.062, 9.341], [-1.915, 1.354, 9.341], [-9.574, -4.062, 9.341], [-7.66, -5.416, 9.342], [-7.66, 0.0, 9.342], [-3.83, -5.416, 9.342], [-3.83, 0.0, 9.342], [0.0, 0.0, 9.342], [-7.638, -4.068, 11.248], [-7.655, 1.356, 11.25], [-3.824, -4.062, 11.256], [-3.743, 1.352, 11.346], [-3.968, -9.496, 11.374], [-7.669, -1.36, 11.259], [-7.521, 4.056, 11.368], [-3.848, -1.351, 11.257], [-7.74, -6.782, 11.329], [-3.828, -6.784, 11.238], [-5.745, -2.706, 11.301], [-5.732, 2.63, 11.258], [-1.914, -2.708, 11.303], [-5.748, -8.058, 11.245], [-9.577, -2.72, 11.301], [-5.778, -1.308, 13.214], [-9.461, -6.615, 13.858], [-1.92, -1.304, 13.134], [-5.714, -6.792, 13.189], [-9.584, -1.333, 13.194], [-5.712, -4.115, 13.201], [-5.767, 1.356, 13.218], [-1.919, -4.106, 13.193], [-1.931, 1.139, 13.89], [-9.559, -4.15, 13.117], [-7.605, -5.375, 13.1], [-7.684, -0.004, 13.079], [-3.814, -5.426, 13.069], [-3.866, -0.055, 13.12], [-3.812, -10.856, 13.191], [-2.014, 0.625, 15.924], [-9.271, -6.247, 15.909], [-3.028, -2.159, 16.079], [-6.388, 1.884, 16.039], [-3.972, -4.837, 16.186], [-7.323, -0.791, 16.178], [-4.897, -7.499, 16.068], [-8.25, -3.446, 16.102], [-4.665, -0.108, 16.124], [-8.056, 3.934, 16.093], [-5.62, -2.809, 16.017], [-8.984, 1.239, 16.009], [-6.576, -5.506, 16.09], [-9.929, -1.444, 15.995], [-7.537, -8.218, 16.095], [-10.849, -4.139, 16.105], [-3.965, 1.197, 18.314], [-11.163, -5.597, 18.295], [-4.933, -1.571, 18.295], [-8.282, 2.506, 18.291], [-5.868, -4.227, 18.292], [-9.227, -0.19, 18.258], [-6.846, -6.951, 18.306], [-10.173, -2.856, 18.291], [-2.295, -0.827, 18.265], [-5.657, 3.218, 18.262], [-3.214, -3.557, 18.337], [-6.576, 0.505, 18.337], [-4.207, -6.287, 18.34], [-7.548, -2.231, 18.344], [-5.169, -8.987, 18.274], [-8.544, -4.947, 18.261], [-1.525, 0.396, 20.524], [-8.706, -6.374, 20.524], [-2.482, -2.312, 20.524], [-5.834, 1.75, 20.524], [-3.44, -5.02, 20.524], [-6.791, -0.958, 20.524], [-4.397, -7.728, 20.524], [-7.748, -3.666, 20.524], [-4.158, -0.281, 20.524], [-7.509, 3.781, 20.524], [-5.116, -2.989, 20.524], [-8.466, 1.073, 20.524], [-6.073, -5.697, 20.524], [-9.424, -1.635, 20.524], [-7.03, -8.405, 20.524], [-10.381, -4.343, 20.524], [-3.22, 0.929, 22.74], [-10.401, -5.841, 22.74], [-4.178, -1.779, 22.74], [-7.529, 2.283, 22.74], [-5.135, -4.487, 22.74], [-8.486, -0.425, 22.74], [-6.092, -7.195, 22.74], [-9.444, -3.133, 22.74], [-1.545, -1.102, 22.74], [-4.896, 2.96, 22.74], [-2.502, -3.81, 22.74], [-5.853, 0.252, 22.74], [-3.46, -6.518, 22.74], [-6.811, -2.456, 22.74], [-4.417, -9.226, 22.74], [-7.768, -5.164, 22.74]]}, "structure_relaxed_by_DFT": {"cell_angstrom": [[-7.66, 5.416, 0.0], [-3.83, -10.832, 0.0], [0.0, 0.0, 28.24]], "elements": ["F", "F", "F", "F", "F", "F", "F", "F", "F", "F", "Ca", "Ca", "Ca", "Ca", "Ca", "F", "F", "F", "F", "F", "F", "F", "F", "F", "F", "Ca", "Ca", "Ca", "Ca", "Ca", "F", "F", "F", "F", "F", "F", "F", "F", "F", "F", "Ca", "Ca", "Ca", "Ca", "Ca", "F", "F", "F", "F", "F", "F", "F", "F", "F", "F", "Ca", "Ca", "Ca", "Ca", "Ca", "F", "F", "F", "F", "F", "F", "F", "F", "F", "F", "Ca", "Ca", "Ca", "Ca", "Ca", "Cu", "Cu", "Cu", "Cu", "Cu", "Cu", "Cu", "Cu", "Au", "Au", "Au", "Au", "Au", "Au", "Au", "Au", "Cu", "Cu", "Cu", "Cu", "Cu", "Cu", "Cu", "Cu", "Au", "Au", "Au", "Au", "Au", "Au", "Au", "Au", "Cu", "Cu", "Cu", "Cu", "Cu", "Cu", "Cu", "Cu", "Au", "Au", "Au", "Au", "Au", "Au", "Au", "Au", "Cu", "Cu", "Cu", "Cu", "Cu", "Cu", "Cu", "Cu", "Au", "Au", "Au", "Au", "Au", "Au", "Au", "Au"], "positions_angstrom": [[-5.745, -1.289, 5.501], [-9.575, -6.705, 5.501], [-1.915, -1.289, 5.501], [-5.745, -6.705, 5.501], [-9.575, -1.289, 5.501], [-5.745, -4.122, 5.5], [-5.745, 1.294, 5.5], [-1.915, -4.122, 5.5], [-1.915, 1.294, 5.5], [-9.575, -4.122, 5.5], [-7.66, -5.414, 5.657], [-7.66, 0.002, 5.657], [-3.83, -5.414, 5.657], [-3.83, 0.002, 5.657], [-3.83, -10.83, 5.657], [-7.66, -4.054, 7.443], [-7.66, 1.362, 7.443], [-3.83, -4.054, 7.443], [-3.83, 1.362, 7.443], [-3.83, -9.47, 7.443], [-7.66, -1.358, 7.443], [-7.66, 4.058, 7.443], [-3.83, -1.358, 7.443], [-7.66, -6.774, 7.443], [-3.83, -6.774, 7.443], [-5.745, -2.706, 7.361], [-5.745, 2.71, 7.361], [-1.915, -2.706, 7.361], [-5.745, -8.123, 7.361], [-9.574, -2.706, 7.361], [-5.745, -1.354, 9.341], [-5.745, 4.062, 9.341], [-1.915, -1.354, 9.341], [-5.745, -6.77, 9.341], [-9.574, -1.354, 9.341], [-5.745, -4.062, 9.341], [-5.745, 1.354, 9.341], [-1.915, -4.062, 9.341], [-1.915, 1.354, 9.341], [-9.574, -4.062, 9.341], [-7.66, -5.416, 9.342], [-7.66, 0.0, 9.342], [-3.83, -5.416, 9.342], [-3.83, 0.0, 9.342], [0.0, 0.0, 9.342], [-7.639, -4.067, 11.222], [-7.65, 1.363, 11.226], [-3.817, -4.059, 11.219], [-3.754, 1.352, 11.326], [-3.954, -9.497, 11.336], [-7.675, -1.361, 11.223], [-7.535, 4.063, 11.33], [-3.847, -1.351, 11.23], [-7.724, -6.779, 11.296], [-3.832, -6.789, 11.212], [-5.745, -2.707, 11.29], [-5.731, 2.657, 11.303], [-1.912, -2.704, 11.298], [-5.748, -8.082, 11.274], [-9.576, -2.723, 11.297], [-5.79, -1.297, 13.132], [-9.474, -6.655, 13.692], [-1.926, -1.284, 13.081], [-5.705, -6.781, 13.145], [-9.586, -1.321, 13.127], [-5.704, -4.128, 13.116], [-5.783, 1.341, 13.186], [-1.921, -4.112, 13.127], [-1.944, 1.171, 13.76], [-9.55, -4.167, 13.064], [-7.594, -5.384, 13.082], [-7.689, -0.003, 13.05], [-3.812, -5.424, 13.039], [-3.88, -0.054, 13.108], [-3.812, -10.853, 13.163], [-2.054, 0.665, 15.84], [-9.334, -6.252, 15.81], [-3.111, -2.145, 16.044], [-6.452, 1.893, 15.983], [-4.073, -4.786, 16.148], [-7.408, -0.745, 16.147], [-4.98, -7.471, 15.999], [-8.342, -3.411, 16.048], [-4.701, -0.078, 16.119], [-8.102, 3.969, 16.089], [-5.712, -2.769, 16.001], [-9.054, 1.275, 16.014], [-6.671, -5.481, 16.091], [-10.021, -1.41, 16.01], [-7.592, -8.201, 16.089], [-10.91, -4.141, 16.102], [-4.033, 1.235, 18.294], [-11.236, -5.57, 18.287], [-4.982, -1.558, 18.263], [-8.339, 2.537, 18.266], [-5.908, -4.211, 18.259], [-9.263, -0.176, 18.238], [-6.907, -6.928, 18.285], [-10.224, -2.843, 18.265], [-2.36, -0.798, 18.196], [-5.728, 3.246, 18.188], [-3.248, -3.547, 18.286], [-6.614, 0.522, 18.282], [-4.253, -6.272, 18.273], [-7.588, -2.221, 18.284], [-5.228, -8.959, 18.202], [-8.602, -4.927, 18.199], [-1.478, 0.381, 20.449], [-8.658, -6.389, 20.449], [-2.435, -2.327, 20.449], [-5.786, 1.735, 20.449], [-3.392, -5.035, 20.449], [-6.744, -0.973, 20.449], [-4.35, -7.743, 20.449], [-7.701, -3.681, 20.449], [-4.111, -0.296, 20.449], [-7.462, 3.766, 20.449], [-5.068, -3.004, 20.449], [-8.419, 1.058, 20.449], [-6.026, -5.712, 20.449], [-9.377, -1.65, 20.449], [-6.983, -8.42, 20.449], [-10.334, -4.358, 20.449], [-3.173, 0.914, 22.665], [-10.354, -5.856, 22.665], [-4.13, -1.794, 22.665], [-7.481, 2.268, 22.665], [-5.088, -4.502, 22.665], [-8.439, -0.44, 22.665], [-6.045, -7.21, 22.665], [-9.396, -3.148, 22.665], [-1.497, -1.117, 22.665], [-4.848, 2.945, 22.665], [-2.455, -3.825, 22.665], [-5.806, 0.237, 22.665], [-3.412, -6.533, 22.665], [-6.763, -2.471, 22.665], [-4.37, -9.241, 22.665], [-7.721, -5.179, 22.665]]}, "notes_on_the_results": {"warnings": ["The ceramic's top, from which the height is taken, is at its highest F, and 0.58 Å above the bare face's. Of the atoms in its outer 1 Å, 2 of 10 F have risen by 0.51 to 0.58 Å, 1 of 5 Ca has risen by 0.14 Å and 1 of 10 F has sunk by 0.12 Å. The rest have kept their heights within 0.1 Å."]}, "run_times": ["search of a film's placings with PET-MAD (139 atoms): 118 s on 16 vCPUs (AMD EPYC).", "r²SCAN+rVV10 relaxation of a slab, 5 runs (64 to 139 atoms): 59 to 855 s each on 16 vCPUs (AMD EPYC, Intel Xeon).", "r²SCAN+rVV10 levels of a slab (139 atoms): 168 s on 16 vCPUs (AMD EPYC)."]}